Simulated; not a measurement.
{"formula": "RbK2LaI6", "space_group": "R3", "property": "electric field gradients and quadrupole couplings", "method": {"name": "r²SCAN+rVV10", "program": "dft", "known_error": "In our tests on 74 crystals, 83 quadrupole couplings of various elements lay typically 10% from the measured ones, and within 25% four times in five, though small ones can be far off."}, "notes": ["The gradients are for atoms at rest. Vzz is the tensor's principal value of largest size. A coupling is the size of eQVzz/h, for the isotope's tabulated quadrupole moment Q (Stone, IAEA, INDC(NDS)-0833, 2021). A site's number counts its element's sites in the structure's order.", "Spin–orbit coupling is left out, which can move the gradients at and beside I. In our tests it moved some heavy elements' by next to nothing, and Bi's in Bi₂Se₃ by over half.", "The remaining notes are on the crystal's structure and ground state.", "The gap of a halide in r²SCAN+rVV10 is typically 25 to 35% too narrow, by our tests.", "With spin–orbit coupling a gap in r²SCAN+rVV10 is usually too narrow, so it needn't be nearer the real one than the gap without."], "structure": {"cell": {"a": 8.718, "c": 22.471}, "sites": [["Rb", "3a", 0, 0, 0], ["K", "3a", 0, 0, 0.2006], ["K", "3a", 0, 0, 0.7182], ["La", "3a", 0, 0, 0.5152], ["I", "9b", 0.0466, 0.3442, 0.1052], ["I", "9b", 0.0578, 0.6833, 0.2707]], "relaxed_in": "r²SCAN+rVV10", "starting_structure": "a calculated one from the Alexandria database"}, "values": {"sites": {"Rb": {"Vzz_1e21_V_per_m2": 1.47, "asymmetry": 0.0, "isotope": "87Rb", "quadrupole_coupling_size_MHz": 4.76, "highest_NQR_line_MHz": 2.38}, "K1": {"Vzz_1e21_V_per_m2": 0.46, "asymmetry": 0.0, "isotope": "39K", "quadrupole_coupling_size_MHz": 0.673, "highest_NQR_line_MHz": 0.337}, "K2": {"Vzz_1e21_V_per_m2": 0.38, "asymmetry": 0.0, "isotope": "39K", "quadrupole_coupling_size_MHz": 0.548, "highest_NQR_line_MHz": 0.274}, "La": {"Vzz_1e21_V_per_m2": -0.86, "asymmetry": 0.0, "isotope": "139La", "quadrupole_coupling_size_MHz": 4.29, "highest_NQR_line_MHz": 0.919}, "I1": {"Vzz_1e21_V_per_m2": 10.2, "asymmetry": 0.52, "Vzz_axis": "towards a neighbouring La", "isotope": "127I", "quadrupole_coupling_size_MHz": 170, "highest_NQR_line_MHz": 48.6}, "I2": {"Vzz_1e21_V_per_m2": 9.19, "asymmetry": 0.42, "Vzz_axis": "towards a neighbouring La", "isotope": "127I", "quadrupole_coupling_size_MHz": 153, "highest_NQR_line_MHz": 44.4}}}, "ground_state": {"method": "r²SCAN+rVV10", "program": "dft", "energy_above_hull_meV_per_atom": 66, "magnetic_order": "none"}, "notes_on_the_results": {"notes": ["By Löwdin's projections, I1's p orbital along the axis of Vzz holds 1.77 electrons, and the two across it 1.89 each on average; I2's p orbital along the axis of Vzz holds 1.77 electrons, and the two across it 1.89 each on average. These counts move charge from anions to cations, so they compare only between sites with like neighbours, and to about 0.03 electron. In our tests an imbalance of under 0.2 electron followed the gradient poorly."]}, "run_times": {"this_property": ["r²SCAN+rVV10 single point with electric field gradients (10 atoms, 98 k-points): 66 s on 4 vCPUs (Intel Xeon).", "r²SCAN+rVV10 single point (10 atoms, 98 k-points): 39 s on 4 vCPUs (AMD EPYC).", "Together these used 7.0 vCPU-minutes."]}}